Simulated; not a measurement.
{"series": "Loss of NCO from Al(NCO)Z2 as a radical, in the gas", "what_changes": "the ligand Z, which stays", "about": "These values are gathered from the members' own records, and the series may have further members that aren't given here. A pair of members is compared in the methods that have both. The methods disagree on it if two put it in opposite orders, each by more than any stated margin, and it's otherwise too close to tell if one is within that margin. Signs are counted likewise. A percentage is null where the mean size is within the margin. Agreement between methods doesn't show that they're right.", "quantities": [{"quantity": "the reaction's enthalpy at 298 K, in kJ/mol", "methods_and_checks": ["Single points, in Gaussian bases, on PBE0-D3(BJ) structures, with shared vibrational and spin–orbit terms. CCSD(T) is in a triple-zeta basis, with MP2's correction to quadruple zeta. A member may never have been made. The check that follows covers only the members that are marked as within it. On 36 measured main-group bond enthalpies (nearly all to H, halogens or alkyls, and none of them to Ga or In), ωB97M-V is off by a mean of 10 kJ/mol (3.1%), and passes the marks that were set beforehand."], "members": [{"member": "AlH2(NCO) (Z = H)", "ωB97M-V": 524.5, "PBE0-D3(BJ)": 505.7, "r²SCAN-D4": 501.9, "ωB97M(2)": 524.3, "CCSD(T)": 518.1}, {"member": "AlMe2(NCO) (Z = Me)", "ωB97M-V": 535.4, "PBE0-D3(BJ)": 515.3, "r²SCAN-D4": 511.6, "ωB97M(2)": 534.5, "CCSD(T)": 528.9}, {"member": "AlCl2(NCO) (Z = Cl)", "ωB97M-V": 505.0, "PBE0-D3(BJ)": 487.3, "r²SCAN-D4": 483.6, "ωB97M(2)": 503.8, "CCSD(T)": 502.0}, {"member": "Al(NCO)3 (Z = NCO, isocyanato)", "ωB97M-V": 522.0, "PBE0-D3(BJ)": 500.8, "r²SCAN-D4": 495.2, "ωB97M(2)": 515.7, "CCSD(T)": 514.2}], "agreement": {"margin": 4.0, "all methods": {"on_each_member's_sign": {"agree": 4, "disagree": 0}, "on_each_pair's_order": {"agree": 5, "disagree": 0, "too_close_to_tell": 1}}, "PBE0-D3(BJ) against ωB97M-V": {"on_each_member's_sign": {"agree": 4, "disagree": 0}, "on_each_pair's_order": {"agree": 5, "disagree": 0, "too_close_to_tell": 1}, "mean_difference": -19.5, "mean_absolute_difference_as_percent_of_the_mean_size": 3.7, "mean_absolute_difference_in_changes_between_members_as_percent_of_their_mean_size": 12.6}, "r²SCAN-D4 against ωB97M-V": {"on_each_member's_sign": {"agree": 4, "disagree": 0}, "on_each_pair's_order": {"agree": 5, "disagree": 0, "too_close_to_tell": 1}, "mean_difference": -23.6, "mean_absolute_difference_as_percent_of_the_mean_size": 4.5, "mean_absolute_difference_in_changes_between_members_as_percent_of_their_mean_size": 18.6}, "ωB97M(2) against ωB97M-V": {"on_each_member's_sign": {"agree": 4, "disagree": 0}, "on_each_pair's_order": {"agree": 5, "disagree": 0, "too_close_to_tell": 1}, "mean_difference": -2.15, "mean_absolute_difference_as_percent_of_the_mean_size": 0.4, "mean_absolute_difference_in_changes_between_members_as_percent_of_their_mean_size": 19.9}, "CCSD(T) against ωB97M-V": {"on_each_member's_sign": {"agree": 4, "disagree": 0}, "on_each_pair's_order": {"agree": 5, "disagree": 0, "too_close_to_tell": 1}, "mean_difference": -5.92, "mean_absolute_difference_as_percent_of_the_mean_size": 1.1, "mean_absolute_difference_in_changes_between_members_as_percent_of_their_mean_size": 15.5}}}, {"quantity": "the length of the bond that breaks, in Å", "methods_and_checks": ["Relaxed in PBE0-D3(BJ), in the DFT code. On 33 measured gas-phase bond lengths, PBE0-D3(BJ) is off by a mean of 0.009 Å (0.5%), and passes the marks that were set beforehand."], "members": [{"member": "AlH2(NCO) (Z = H)", "PBE0-D3(BJ)": 1.769}, {"member": "AlMe2(NCO) (Z = Me)", "PBE0-D3(BJ)": 1.783}, {"member": "AlCl2(NCO) (Z = Cl)", "PBE0-D3(BJ)": 1.741}, {"member": "Al(NCO)3 (Z = NCO, isocyanato)", "PBE0-D3(BJ)": 1.743}]}]}